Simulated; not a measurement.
{"material": "KSbO₃/La₀.₅Y₀.₅ScO₃ on La₀.₅Y₀.₅ScO₃(001)", "family": "junctions of perovskite oxides", "design": {"substrate": "La0.5Y0.5ScO3", "face": "001", "first": "KSbO3", "second": "La0.5Y0.5ScO3"}, "method": "PAW at 520 eV. Each layer is relaxed in r²SCAN as a strained bulk crystal. Its band edges are those of a dielectric-dependent hybrid, which is PBE0 with its share of exact exchange set once to the inverse of the layer's electronic permittivity in r²SCAN. r²SCAN adds the shifts from a finer k-mesh and from spin–orbit coupling. The potentials at the atoms of an r²SCAN superlattice line up the two layers, whose middles are held while the interfaces relax, and the barriers are the mean of its two interfaces'.", "check_against_measurements": {"summary": "The barrier for holes was compared with five measured junctions (Schafranek et al., 2011; Treske et al., 2015; Baniecki et al., 2017; Kim et al., 2019; Hoffmann et al., 2026), which are too few for a verdict. Two of the five are photoemission values that their authors think 0.3 and 0.4 eV too small, and two more junctions were left out since laboratories disagree. Its mean error was 0.58 eV in a value, more than the measured values' mean size of 0.34 eV, and 0.43 eV in a change between two junctions, which beats predicting no change (0.73 eV) only through one of the five. Two barriers calculated as 1.1 eV were measured as 0.16 and 0.30 eV, and one calculated as −0.54 eV as 0.15 eV. HSE06, which hadn't been chosen beforehand, did better on the same five, with 0.37 eV in a value and 0.16 eV in a change. The barrier for electrons did worse than predicting no change, with a mean error of 1.2 eV on six junctions, whose values were derived from valence offsets and gaps, or from tunnelling fits that their authors call underestimates (Kim et al., 2017 and 2019; Cho et al., 2021). Alloys and the gaps are unchecked.", "properties": {"barrier for holes": {"bar": "missed, with too few cases, an error in a change of 0.43 eV, against a bar of 0.35 and 0.73 for predicting no change, and an error in a value of 0.58 eV, against a bar of 0.17", "least_change_taken_as_resolved": "0.75 eV"}}, "failed": {"barrier for electrons": "an error in a change of 0.83 eV, against a bar of 0.13 and 0.27 for predicting no change"}}, "no_result": "A layer has next to no gap in r²SCAN, so it has no permittivity to set the hybrid by.", "run_times": ["r²SCAN relaxation of a strained layer in the DFT code, 4 runs (20 atoms): 38 to 99 s each on 16 vCPUs (AMD EPYC, Intel Xeon).", "r²SCAN bands and permittivity of a strained layer in the DFT code, with no result: 11 s on 16 vCPUs (AMD EPYC).", "r²SCAN bands and permittivity of a strained layer in the DFT code (20 atoms): 88 s on 16 vCPUs (AMD EPYC).", "r²SCAN relaxation of the superlattice (120 atoms): 363 s on 16 vCPUs (Intel Xeon)."]}